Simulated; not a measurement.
{"formula": "Ac3SnN", "space_group": "Pm-3m", "property": "Mössbauer parameters", "of": {"nucleus": "119Sn"}, "method": {"name": "r²SCAN+rVV10", "program": "dft", "known_error": "In our tests its isomer shifts missed 27 measured ones by 0.12 mm/s on average, and its splittings were typically a quarter off, and too large for tin(II)."}, "notes": ["The parameters are for atoms at rest. Velocities are for the γ ray of 23.87 keV.", "The isomer shift is against CaSnO₃ or SnO₂, from the density at the nucleus by a straight line that is fitted to the measured shifts of 27 sites. How well it ranks similar crystals hasn't been tested.", "The values leave out spin–orbit coupling."], "values": {"sites": {"Sn": {"isomer_shift_mm_per_s": 1.79, "quadrupole_splitting_mm_per_s": 0}}}, "structure": {"cell": {"a": 5.302}, "sites": [["Ac", "3c", 0, 0.5, 0.5], ["Sn", "1a", 0, 0, 0], ["N", "1b", 0.5, 0.5, 0.5]], "relaxed_in": "r²SCAN+rVV10", "starting_structure": "a calculated one from the Alexandria database"}, "ground_state": {"method": "r²SCAN+rVV10", "program": "dft", "energy_above_hull_meV_per_atom": 0, "magnetic_order": "none"}, "notes_on_the_results": {"notes": ["By Löwdin's projections, Sn's valence shell holds 1.29 s and 2.85 p electrons. These counts move charge from anions to cations, so they compare only between sites with like neighbours, and to about 0.03 electron. In a few test crystals an s electron was worth about +3.6 mm/s of shift, and a p electron −0.4."]}, "run_times": {"this_property": ["r²SCAN+rVV10 single point with electric field gradients, 2 runs (5 atoms): 18 s (1,372 k-points) and 28 s (2,916 k-points) on 4 vCPUs (Intel Xeon).", "r²SCAN+rVV10 single point (5 atoms, 686 k-points): 20 s on 4 vCPUs (Intel Xeon).", "Together these used 4.4 vCPU-minutes."]}}